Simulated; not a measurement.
{"formula": "KNb(PO4)2", "space_group": "C2/c", "property": "spin–orbit splittings at the band edges", "method": {"name": "r²SCAN with spin–orbit coupling", "program": "dft", "known_error": "In our tests on 11 semiconductors with no atom heavier than tellurium, r²SCAN's split-off energies were typically 5% under the measured ones (in Carrier and Wei, arXiv:cond-mat/0403409), while its gaps are usually too narrow, and its spin splittings have had only one test against measurement (Sakano et al., arXiv:1205.3005)."}, "notes": ["The bands, and so the gap, were made self-consistent with spin–orbit coupling, with no atom moved.", "The crystal has an inversion, which with time reversal keeps every level twofold, so no band's spins are split.", "Coordinates of k are in the reciprocal axes of the conventional cell.", "The remaining notes are on the crystal's structure and ground state.", "In a wide-gap oxide of Ti, V, Nb, Ta, Mo or W, the gap in r²SCAN is typically 0 to 15% below the measured edge of absorption, by our tests."], "caution": "The crystal's structure or ground state is in some doubt; see the notes after the results.", "structure": {"cell": {"a": 8.884, "b": 9.235, "c": 9.027, "beta": 112.51}, "sites": [["K", "4e", 0, 0.2411, 0.25], ["Nb", "4e", 0, 0.656, 0.25], ["P", "8f", 0.2397, 0.4341, 0.1294], ["O", "8f", 0.1032, 0.355, 0.9873], ["O", "8f", 0.1483, 0.4957, 0.7292], ["O", "8f", 0.1602, 0.1929, 0.7617], ["O", "8f", 0.165, 0.0375, 0.4227]], "relaxed_in": "r²SCAN", "starting_structure": "a calculated one from the Materials Cloud three-dimensional crystals database, as copied in the data set Massive Atomic Diversity"}, "values": {"r²SCAN_gap_without_the_coupling_eV": 3.27, "r²SCAN_gap_with_the_coupling_eV": 3.26, "valence_top_at": "near k = (0.58, 0, −0.08)", "conduction_bottom_at": "zone-boundary point k = (0, 1, 0)", "valence_spin_splitting_meV": 0, "valence_spin_splitting_coefficient_α_eV_Å": 0, "conduction_spin_splitting_meV": 0, "conduction_spin_splitting_coefficient_α_eV_Å": 0}, "ground_state": {"method": "r²SCAN", "program": "dft", "energy_above_hull_meV_per_atom": 41, "magnetic_order": "none"}, "notes_on_the_results": {"notes": ["Without the coupling, neither edge is a threefold level that lies clear of the other bands, so no split-off energy is given.", "The remaining notes are on the crystal's structure and ground state.", "The crystal lies 41 meV per atom above another structure of this formula, one from OQMD in space group C2/m.", "Another structure of this formula, a measured one (COD 1530297) in space group P2_1/c, lies 33 meV per atom below the crystal."]}, "run_times": {"this_property": ["r²SCAN+SOC single point with band energies (24 atoms, 32 k-points, with a search for the band edges over many further k-points): 26 s on 16 vCPUs (AMD EPYC)."]}}